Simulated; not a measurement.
{"formula": "ScF3", "space_group": "Pm-3m", "property": "lattice thermal conductivity", "of": {"temperature_K": 300}, "method": {"name": "harmonic phonons by finite displacements in r²SCAN", "program": "Our DFT code for the forces and phonopy 4.13 for the interpolation, with our own scripts for the force constants and sums", "known_error": "In our tests of r²SCAN, 11 of 136 crystals with a measured structure had an imaginary mode, and in 7 crystals whose lowest mode was at 20i to 73i cm⁻¹, VASP's lay within 9 cm⁻¹ of it."}, "notes": ["The remaining notes are on the crystal's structure and ground state.", "The gap of a halide in r²SCAN is typically 25 to 35% too narrow, by our tests."], "caution": "Some of these results are doubtful; see the notes after them.", "values": {"conductivity_W_per_m_K": null}, "structure": {"cell": {"a": 4.03}, "sites": [["Sc", "1a", 0, 0, 0], ["F", "3d", 0.5, 0, 0]], "relaxed_in": "r²SCAN", "starting_structure": "a measured one from the Crystallography Open Database"}, "ground_state": {"method": "r²SCAN", "program": "our DFT code", "energy_above_hull_meV_per_atom": 0, "magnetic_order": "none"}, "notes_on_the_results": {"notes": ["No conductivity was calculated, since the Boltzmann equation needs every phonon to be real.", "There are imaginary modes at 3 of the 14 wavevectors that were calculated. The lowest calculated mode is 17i cm⁻¹ at R. It has 100% of its kinetic energy on F. F moves furthest. So the crystal would probably distort at 0 K, unless zero-point motion prevents it. Heat can make such a structure stable, which harmonic phonons can't show."]}, "run_times": {"this_property": ["Our DFT code, r²SCAN single point, 33 runs: from 4 s (4 atoms, 128 k-points) to 44 s (32 atoms, 16 k-points) on 4 vCPUs (AMD EPYC), summing to 13 min.", "Our DFT code, r²SCAN DFPT permittivity and Born charges with their ground state (4 atoms, 128 k-points, further k-points of its own for the field's response): 6 s on 4 vCPUs (Intel Xeon Platinum 8488C).", "phonopy, phonon spectrum and thermal properties from given force constants (4 atoms): 2 s on 4 vCPUs (AMD EPYC).", "phonopy, phonon density of states from given force constants (4 atoms): 3 s on 4 vCPUs (AMD EPYC).", "Together these used 51 vCPU-minutes."]}}